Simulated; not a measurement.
{"formula": "Ni2VSn", "space_group": "Fm-3m", "property": "relaxed structure and ground state", "method": {"name": "rev-vdW-DF2", "program": "VASP 6.6.1", "in_general": "The crystal is relaxed with density functional theory in VASP, a plane-wave PAW code, using rev-vdW-DF2, a nonlocal van der Waals functional, with spin. DFT starts from a learned potential's guess (PET-MAD or PET-OMat) where that lies near the starting structure, and from the starting structure too where the guess goes far. A few collinear magnetic orders are tried wherever a moment survives, and the relaxation keeps the starting symmetry unless such an order lowers it. All this is at 0 K, for perfectly ordered crystals, without zero-point energy, spin–orbit coupling or a Hubbard U. VASP gives the energies, forces and stresses, and our own optimiser moves the atoms and the cell, with the stress corrected for the finite cutoff.", "caveats": ["This functional's exchange is a GGA's, which makes a magnetic insulator's gap far too narrow, or closes it. In our test rev-vdW-DF2 gave NiCl₂ 1.0 eV, where HSE06 gave 4.2."]}, "notes": ["This functional's exchange is a GGA's, which makes a magnetic insulator's gap far too narrow, or closes it. In our test rev-vdW-DF2 gave NiCl₂ 1.0 eV, where HSE06 gave 4.2."], "structure": {"cell": {"a": 6.015}, "sites": [["Ni", "8c", 0.25, 0.25, 0.25], ["V", "4a", 0, 0, 0], ["Sn", "4b", 0.5, 0.5, 0.5]], "relaxed_in": "rev-vdW-DF2", "starting_structure": "a measured one from the Crystallography Open Database", "before_relaxation": {"space_group": "Fm-3m", "cell": {"a": 6.035}, "sites": [["Ni", "8c", 0.25, 0.25, 0.25], ["V", "4a", 0, 0, 0], ["Sn", "4b", 0.5, 0.5, 0.5]]}}, "values": {"volume_Å3_per_atom": 13.6, "density_g_per_cm3": 8.76, "formation_energy_eV_per_atom": -0.127, "band_gap_eV": 0.0, "magnetic_order": "antiferromagnetic", "net_spin_moment_μB_per_formula_unit": 0.0, "largest_atomic_spin_moment_μB": 0.98}, "measured": ["Measured at an unlisted temperature: a = 6.035 Å (Dopovidi Akademii Nauk Ukrains'koi RSR, page 1606, 1963; COD 1522212). The relaxed volume is 1.0% smaller."], "notes_on_the_results": {"notes": ["Relaxed Ni₂VSn: space group Fm-3m, 4 atoms in the primitive cell, 13.60 Å³ per atom, 8.76 g/cm³", "Neighbours: Ni has 4 V at 2.60 Å, 4 Sn at 2.60 Å and 6 Ni at 3.01 Å. V has 8 Ni at 2.60 Å and 6 Sn at 3.01 Å. Sn has 8 Ni at 2.60 Å and 6 V at 3.01 Å.", "Formation energy: −0.127 eV per atom, from ferromagnetic fcc Ni (space group Fm-3m), bcc V (space group Im-3m) and grey Sn (space group Fd-3m).", "Magnetism: antiferromagnetic, with no net moment. Spins are opposed in half of the V–V pairs at 4.25 Å and in all at 6.01 Å. The spins form alternating (111) layers, 3.5 Å apart. The moments within atomic spheres, whose radii are about 0.4 of each atom's shortest bond and so grow with it, are Ni ±0.04, V ±0.98 μB.", "This is the lowest state found from eight collinear starts. On the structure relaxed from parallel spins, rougher runs with fewer k-points give the states these energies in meV per V, by the share of V–V pairs that are opposed: this order (half at 4.26 Å), −14.0; no moments, 0; 2/3 at 4.26 Å (0.7 μB on V), +0.5; parallel (0.6 μB on V), +8.0. With each relaxed and with the full k-points, this state lies 16.5 meV per V below the state without moments.", "This order strains the crystal by up to 0.3% and shifts atoms by up to 0.02 Å, which is averaged out in the structure above.", "Band gap (rev-vdW-DF2): none, so it is a metal. The density of states at the Fermi level, averaged over about 0.1 eV, is 1.16 per eV per atom."]}, "run_times": {"this_calculation": ["VASP, rev-vdW-DF2 single point, 11 runs: from 27 s (4 atoms, 5×5×5 k-mesh, spin-polarised, light settings) to 12 min (8 atoms, 1,372 k-points, spin-polarised) on 16 vCPUs, summing to 25 min.", "The learned potential PET-OMat, finite-difference Hessian to precondition DFT's relaxation, 7 runs: from 6 s (4 atoms) to 9 s (8 atoms) on 4 vCPUs, summing to 54 s.", "VASP, rev-vdW-DF2 relaxation, 7 runs: from 2.9 min (4 atoms, 7×7×7 k-mesh, spin-polarised, 3 steps) to 11 min (8 atoms, 196 k-points, spin-polarised, 3 steps) on 16 vCPUs, summing to 33 min.", "VASP, rev-vdW-DF2 single point with band energies (8 atoms, 1,372 k-points, bands at 150 k-points, spin-polarised): 27 min on 16 vCPUs (Intel Xeon).", "Together these used 23 vCPU-hours."]}}